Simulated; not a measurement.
{"formula": "NdN", "space_group": "Fm-3m", "property": "relaxed structure and ground state", "method": {"name": "PBEsol", "program": "our DFT code", "in_general": "The crystal is relaxed with density functional theory in our DFT code, a plane-wave PAW code, using PBEsol, a GGA functional, with spin. DFT starts from a learned potential's guess (PET-MAD or PET-OMat) where that lies near the starting structure, and from the starting structure too where the guess goes far. A few collinear magnetic orders are tried wherever a moment survives, and the relaxation keeps the starting symmetry unless such an order lowers it. All this is at 0 K, for perfectly ordered crystals, without zero-point energy, spin–orbit coupling, a Hubbard U or long-range dispersion forces.", "caveats": ["Holding 4f in the core can leave false steps in formation energy against La and Lu, which keep it in the valence. We haven't measured them in PBEsol. A frozen 4f shell overstates the lanthanides' contraction. In our r²SCAN tests against measured cells, insulators' volumes were typically 2% too large with Pr or Nd and 1 to 2% too small with Dy to Tm, against 0.5% too large with Y, La or Lu.", "Our PAW files hold the 4f electrons of Nd in the core, as those of a trivalent ion, so its 4f moments and levels are left out unless a method treats that shell by name."]}, "notes": ["Nd is calculated as trivalent, with its 4f electrons held in the core, so their moment and levels are left out. Its PAW file is pslibrary's, regenerated by Quantum ESPRESSO 7.5's atomic code with an added f projector that was set by agreement with VASP.", "Holding 4f in the core can leave false steps in formation energy against La and Lu, which keep it in the valence. We haven't measured them in PBEsol. A frozen 4f shell overstates the lanthanides' contraction. In our r²SCAN tests against measured cells, insulators' volumes were typically 2% too large with Pr or Nd and 1 to 2% too small with Dy to Tm, against 0.5% too large with Y, La or Lu."], "values": {"volume_Å3_per_atom": 16.68, "density_g_per_cm3": 7.88, "formation_energy_eV_per_atom": -1.443, "band_gap_eV": 0.0, "magnetic_order_without_4f_moments": "none"}, "structure": {"cell": {"a": 5.11}, "sites": [["Nd", "4a", 0, 0, 0], ["N", "4b", 0.5, 0.5, 0.5]], "relaxed_in": "PBEsol", "starting_structure": "a measured one from the Crystallography Open Database", "before_relaxation": {"space_group": "Fm-3m", "cell": {"a": 5.132}, "sites": [["Nd", "4a", 0, 0, 0], ["N", "4b", 0.5, 0.5, 0.5]]}}, "measured": ["Measured at an unlisted temperature: a = 5.132 Å (Monatshefte für Chemie 111, 945, 1980; COD 1537963). The relaxed volume is 1.3% smaller."], "notes_on_the_results": {"notes": ["Relaxed NdN: space group Fm-3m, 2 atoms in the primitive cell, 16.68 Å³ per atom, 7.88 g/cm³", "Neighbours: Nd has 6 N at 2.55 Å and 12 Nd at 3.61 Å [NdN₆ octahedron]. N has 6 Nd at 2.55 Å.", "Formation energy: −1.443 eV per atom, from double hcp Nd (space group P6_3/mmc) and N₂ molecules.", "Magnetism: no moments. No lower state came from starting with parallel spins. Nd's 4f moment is left out, since its 4f electrons are held in the core.", "Band gap (PBEsol): none, as the valence and conduction bands overlap, by at least 0.12 eV. The density of states at the Fermi level, averaged over about 0.1 eV, is 0.04 per eV per atom."]}, "run_times": {"this_calculation": ["Our DFT code, PBEsol single point, 4 runs (2 atoms): from 1 s (7×7×7 k-mesh, spin-polarised) to 2 s (12×12×12 k-mesh, spin-polarised, light settings) on 4 vCPUs (AMD EPYC), summing to 6 s.", "Our DFT code, PBEsol relaxation, 2 runs (2 atoms): 2 s (18×18×18 k-mesh, 2 steps) and 3 s (14×14×14 k-mesh, 4 steps) on 4 vCPUs (AMD EPYC).", "Our DFT code, PBEsol single point with band energies, 4 runs (2 atoms, 11×11×11 k-mesh): from 1 s (bands at 199 k-points) to 2 s (bands at 625 k-points) on 4 vCPUs (AMD EPYC), summing to 5 s.", "Together these used 64 vCPU-seconds."]}}